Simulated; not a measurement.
{"formula": "K3AuH2", "space_group": "P2_1/m", "property": "relaxed structure and formation energy", "method": {"name": "r²SCAN+rVV10", "program": "our DFT code"}, "notes": ["A learned potential took the relaxation's first steps, and DFT finished it. No distortion of lower symmetry was looked for, except any that an order of spins or orbitals brings, so the crystal may be unstable against one.", "The values with spin–orbit coupling rest on a further run, with no atom moved. All the others leave it out. In our tests on six compounds, our DFT code and VASP differed by 0.01 eV per atom on average in the coupling's effect on the formation energy.", "The hull is built from a list of measured and predicted phases of these elements, in the same method. Most of those were relaxed by a learned potential and then loosely by DFT, which in a few left the potential's cell as it was.", "In our tests the cohesive energies of 22 transition metals missed by 0.4 eV per atom on average, and a compound carries its elements' errors in proportion.", "The formation energy leaves out zero-point energy, which matters with so much hydrogen.", "A label such as K1 counts that element's sites, in the structure's order.", "The formation energy is relative to bcc K, fcc Au and H₂ molecules.", "Our list of phases has no other structure of this formula, so none was compared.", "The gap in r²SCAN+rVV10 is typically 20 to 30% too narrow, by our tests."], "values": {"formation_energy_eV_per_atom": -0.21, "energy_above_hull_meV_per_atom": 87, "cohesive_energy_eV_per_atom": 2.09, "band_gap_eV": 2.7, "gap_is_direct": false, "least_direct_gap_eV": 2.81, "density_g_per_cm3": 3.32, "volume_Å3_per_atom": 26.36, "magnetic_order": "none", "formation_energy_with_spin_orbit_eV_per_atom": -0.188, "band_gap_with_spin_orbit_eV": 2.61, "least_direct_gap_with_spin_orbit_eV": 2.68, "dimensions_of_bonding": 3, "is_polar": false, "nearest_neighbours_Å": {"K–H": 2.81, "K–Au": 3.17}, "neighbours": {"K1": "5 H (1 at 2.83, 2 at 2.87 and 2 at 2.94 Å) and 1 Au at 3.25 Å", "K2": "3 H (2 at 2.81 and 1 at 2.86 Å) and 3 Au (1 at 3.17 and 2 at 3.20 Å)", "K3": "4 H (2 at 2.81, 1 at 2.89 and 1 at 3.08 Å) and 2 Au at 3.25 Å (Au–K–Au 77°) [KH₄, with angles of 92, 95 and 170°]", "Au": "6 K (1 at 3.17, 2 at 3.20 and 3 at 3.25 Å) [distorted trigonal prism]", "H1": "6 K at 2.81 to 3.08 Å [HK₆ octahedron, angles 85 to 96°]", "H2": "6 K at 2.81 to 2.94 Å [HK₆ trigonal prism]"}, "shortest_distances_of_other_pairs_Å": {"K–K": 3.48}, "lowest_mixture_of_other_formulas": [{"formula": "KH", "space_group": "Fm-3m", "share_of_atoms": 0.667, "formation_energy_eV_per_atom": -0.309, "structure_is_from": "the Materials Project"}, {"formula": "K3Au2", "space_group": "C2/c", "share_of_atoms": 0.167, "formation_energy_eV_per_atom": -0.233, "structure_is_from": "our own calculations"}, {"formula": "K2Au3", "space_group": "Immm", "share_of_atoms": 0.167, "formation_energy_eV_per_atom": -0.31, "structure_is_from": "the Materials Project"}], "energy_above_that_mixture_meV_per_atom": 87}, "structure": {"cell": {"a": 7.395, "b": 4.04, "c": 10.859, "beta": 102.85}, "sites": [["K", "2e", 0.1205, 0.25, 0.1541], ["K", "2e", 0.1896, 0.25, 0.4821], ["K", "2e", 0.3492, 0.25, 0.8549], ["Au", "2e", 0.5265, 0.25, 0.3453], ["H", "2e", 0.7593, 0.25, -0.0025], ["H", "2e", 0.9912, 0.25, 0.68]], "relaxed_in": "r²SCAN+rVV10", "before_relaxation": {"source": "a calculated one from the Alexandria database", "space_group": "P2_1/m", "cell": {"a": 7.612, "b": 4.048, "c": 11.018, "beta": 102.44}, "sites": [["K", "2e", 0.1205, 0.25, 0.1527], ["K", "2e", 0.1942, 0.25, 0.4836], ["K", "2e", 0.3335, 0.25, 0.8565], ["Au", "2e", 0.5235, 0.25, 0.3367], ["H", "2e", 0.7704, 0.25, 0.0016], ["H", "2e", 0.9882, 0.25, 0.6766]]}}, "notes_on_the_results": {"notes": ["No moments survive from a start with parallel spins.", "The band gap is indirect, from a point near k = (0.48, 0.45, 0.06) to a point near k = (0.07, 0, 0.4). The least direct gap lies at a point near k = (0.49, 0.47, 0.07). Here k is in the reciprocal axes of the conventional cell."], "on_the_method": {"known_error": "On compounds with a large volume per atom in our tests, it missed measured formation enthalpies by 0.06 eV per atom and volumes by 1.7% on average. Its competing phases and elements may have used any of our builds. Put on one zero, their energies agreed within 0.13 meV per atom in nine of ten, but about one magnetic run in fifty ended in another state."}}, "run_times": {"relaxation_and_ground_state": ["The learned potential PET-MAD, first guess at the structure, which DFT may not use (12 atoms): 20 s on 4 vCPUs (AMD EPYC).", "Our DFT code, r²SCAN+rVV10 single point, 2 runs (12 atoms): 5 s (24 k-points) and 16 s (30 k-points, spin-polarised) on 4 vCPUs.", "Our DFT code, r²SCAN+rVV10 relaxation, 2 runs (12 atoms): 9 s (30 k-points, 7 steps) and 13 s (120 k-points, 2 steps) on 16 vCPUs (Intel Xeon).", "Our DFT code, r²SCAN+rVV10 single point with band energies, 4 runs (12 atoms, 30 k-points): from 7 s (bands at 89 k-points) to 25 s (bands at 70 k-points) on 16 vCPUs (Intel Xeon), summing to 61 s.", "Our DFT code, r²SCAN+rVV10 single point with band energies, 2 runs (12 atoms, 30 k-points, bands at 15 k-points): 6 to 9 s each on 4 vCPUs (AMD EPYC).", "Our DFT code, r²SCAN+rVV10+SOC single point with band energies (12 atoms, 24 k-points, bands at 16 k-points): 10 s on 16 vCPUs (Intel Xeon).", "Together these used 29 vCPU-minutes."]}}